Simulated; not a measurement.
{"formula": "Ca3CoNb2O9", "space_group": "P2_1/c", "property": "infrared spectrum", "method": {"name": "r²SCAN+U (U = 2.3 eV on Co), from the harmonic vibrations at Γ and the Born charges, with those charges from Berry phases, and with the electronic permittivity in HSE06", "program": "dft", "known_error": "In our tests of r²SCAN on 200 measured infrared and Raman lines of 41 crystals, half of the frequencies were within 1.6% and nine in ten within 7%, soft ones worst, but no intensity was compared with a measurement; none of those tests was on a magnet."}, "notes": ["In our tests HSE06's electronic permittivity was 5% below the measured one in MnO, and 7 to 25% below PBEsol+U's in four oxides.", "By symmetry, the optical modes are 42Ag + 42Bg, seen in Raman spectra alone; and 47Au + 46Bu, seen in infrared spectra alone.", "Only a few kinds of bond are examined in naming a mode's motion, so it may also stretch others.", "The lines are at their harmonic, transverse frequencies. Stability away from Γ wasn't calculated. Intensities are areas, averaged over directions and for a mole of the formula as it's written. A relative one has the largest as 100, and is null where symmetry forbids the line. Brackets give the direction of the field that is absorbed. Only the main shares of the kinetic energy are given.", "The remaining notes are on the crystal's structure and ground state.", "In our tests on oxides, the gap in r²SCAN with a U missed measured ones by 0.5 eV on average, and was about as often too wide as too narrow.", "r²SCAN+U can choose the wrong magnetic order, or give one to a crystal that really has none."], "values": {"infrared_active_lines": 93, "strongest_line_cm-1": 561, "its_intensity_km_per_mol": 1922, "total_intensity_km_per_mol": 18406, "highest_polar_longitudinal_frequency_cm-1": 798, "lines": [{"frequency_cm-1": 72, "symmetry": "Ag", "relative_intensity": null, "raman_active": true, "kinetic_energy": "Nb 43%, O 30%, Ca 27%"}, {"frequency_cm-1": 76, "symmetry": "Bg", "relative_intensity": null, "raman_active": true, "kinetic_energy": "Nb 42%, Ca 30%, O 28%"}, {"frequency_cm-1": 98, "symmetry": "Bg", "relative_intensity": null, "raman_active": true, "kinetic_energy": "Ca 43%, Nb 42%, O 15%"}, {"frequency_cm-1": 99, "symmetry": "Bu (⊥ b)", "relative_intensity": 1, "raman_active": false, "kinetic_energy": "Ca 32%, O 26%, Co 23%"}, {"frequency_cm-1": 99, "symmetry": "Au (∥ b)", "relative_intensity": 0, "raman_active": false, "kinetic_energy": "Ca 39%, Nb 22%, O 22%"}, {"frequency_cm-1": 102, "symmetry": "Ag", "relative_intensity": null, "raman_active": true, "kinetic_energy": "Nb 41%, Ca 33%, O 26%"}, {"frequency_cm-1": 103, "symmetry": "Au (∥ b)", "relative_intensity": 0, "raman_active": false, "kinetic_energy": "Nb 48%, Ca 26%, O 19%"}, {"frequency_cm-1": 116, "symmetry": "Bu (⊥ b)", "relative_intensity": 0, "raman_active": false, "kinetic_energy": "Ca 37%, Nb 33%, O 22%"}, {"frequency_cm-1": 118, "symmetry": "Bg", "relative_intensity": null, "raman_active": true, "kinetic_energy": "Ca 39%, Nb 35%, O 26%"}, {"frequency_cm-1": 120, "symmetry": "Au (∥ b)", "relative_intensity": 3, "raman_active": false, "kinetic_energy": "Ca 39%, Nb 24%, O 19%"}, {"frequency_cm-1": 123, "symmetry": "Bu (⊥ b)", "relative_intensity": 7, "raman_active": false, "kinetic_energy": "Nb 46%, O 24%, Co 18%"}, {"frequency_cm-1": 124, "symmetry": "Ag", "relative_intensity": null, "raman_active": true, "kinetic_energy": "Ca 52%, O 26%, Nb 21%"}, {"frequency_cm-1": 130, "symmetry": "Bg", "relative_intensity": null, "raman_active": true, "kinetic_energy": "Ca 41%, O 30%, Nb 28%"}, {"frequency_cm-1": 134, "symmetry": "Ag", "relative_intensity": null, "raman_active": true, "kinetic_energy": "Nb 42%, Ca 38%, O 20%"}, {"frequency_cm-1": 136, "symmetry": "Au (∥ b)", "relative_intensity": 2, "raman_active": false, "kinetic_energy": "Ca 47%, O 23%, Co 20%"}, {"frequency_cm-1": 136, "symmetry": "Bu (⊥ b)", "relative_intensity": 11, "raman_active": false, "kinetic_energy": "Ca 52%, O 18%, Co 16%"}, {"frequency_cm-1": 138, "symmetry": "Bg", "relative_intensity": null, "raman_active": true, "kinetic_energy": "Ca 43%, Nb 34%, O 23%"}, {"frequency_cm-1": 139, "symmetry": "Ag", "relative_intensity": null, "raman_active": true, "kinetic_energy": "Ca 59%, Nb 24%, O 17%"}, {"frequency_cm-1": 142, "symmetry": "Au (∥ b)", "relative_intensity": 5, "raman_active": false, "kinetic_energy": "Ca 49%, Nb 32%"}, {"frequency_cm-1": 146, "symmetry": "Bu (⊥ b)", "relative_intensity": 6, "raman_active": false, "kinetic_energy": "Ca 54%, O 28%"}, {"frequency_cm-1": 147, "symmetry": "Au (∥ b)", "relative_intensity": 0, "raman_active": false, "kinetic_energy": "O 30%, Co 27%, Ca 25%"}, {"frequency_cm-1": 149, "symmetry": "Bg", "relative_intensity": null, "raman_active": true, "kinetic_energy": "Ca 50%, O 26%, Nb 23%"}, {"frequency_cm-1": 150, "symmetry": "Bu (⊥ b)", "relative_intensity": 7, "raman_active": false, "kinetic_energy": "Ca 54%, Co 21%, O 15%"}, {"frequency_cm-1": 152, "symmetry": "Ag", "relative_intensity": null, "raman_active": true, "kinetic_energy": "Ca 46%, Nb 29%, O 25%"}, {"frequency_cm-1": 154, "symmetry": "Ag", "relative_intensity": null, "raman_active": true, "kinetic_energy": "O 68%, Ca 27%"}, {"frequency_cm-1": 157, "symmetry": "Au (∥ b)", "relative_intensity": 1, "raman_active": false, "kinetic_energy": "Co 38%, Nb 24%, Ca 20%"}, {"frequency_cm-1": 160, "symmetry": "Bu (⊥ b)", "relative_intensity": 0, "raman_active": false, "kinetic_energy": "Ca 42%, Co 35%"}, {"frequency_cm-1": 161, "symmetry": "Au (∥ b)", "relative_intensity": 0, "raman_active": false, "kinetic_energy": "Co 35%, O 27%, Ca 24%"}, {"frequency_cm-1": 164, "symmetry": "Au (∥ b)", "relative_intensity": 0, "raman_active": false, "kinetic_energy": "Ca 46%, Co 32%"}, {"frequency_cm-1": 166, "symmetry": "Bg", "relative_intensity": null, "raman_active": true, "kinetic_energy": "Ca 38%, Nb 33%, O 29%"}, {"frequency_cm-1": 168, "symmetry": "Bu (⊥ b)", "relative_intensity": 23, "raman_active": false, "kinetic_energy": "Ca 46%, O 25%, Co 18%"}, {"frequency_cm-1": 172, "symmetry": "Au (∥ b)", "relative_intensity": 0, "raman_active": false, "kinetic_energy": "Co 50%, Ca 28%"}, {"frequency_cm-1": 177, "symmetry": "Bu (⊥ b)", "relative_intensity": 0, "raman_active": false, "kinetic_energy": "Ca 49%, Co 32%, O 16%"}, {"frequency_cm-1": 178, "symmetry": "Ag", "relative_intensity": null, "raman_active": true, "kinetic_energy": "Ca 85%"}, {"frequency_cm-1": 181, "symmetry": "Bg", "relative_intensity": null, "raman_active": true, "kinetic_energy": "Ca 72%, O 25%"}, {"frequency_cm-1": 183, "symmetry": "Bg", "relative_intensity": null, "raman_active": true, "kinetic_energy": "Ca 78%, O 20%"}, {"frequency_cm-1": 189, "symmetry": "Ag", "relative_intensity": null, "raman_active": true, "kinetic_energy": "O 55%, Ca 38%"}, {"frequency_cm-1": 194, "symmetry": "Bu (⊥ b)", "relative_intensity": 31, "raman_active": false, "kinetic_energy": "Co 39%, O 28%, Ca 26%"}, {"frequency_cm-1": 196, "symmetry": "Bg", "relative_intensity": null, "raman_active": true, "kinetic_energy": "Ca 46%, O 36%, Nb 18%"}, {"frequency_cm-1": 197, "symmetry": "Ag", "relative_intensity": null, "raman_active": true, "kinetic_energy": "O 68%, Ca 23%"}, {"frequency_cm-1": 197, "symmetry": "Au (∥ b)", "relative_intensity": 4, "raman_active": false, "kinetic_energy": "Ca 38%, Co 31%, O 26%"}, {"frequency_cm-1": 201, "symmetry": "Au (∥ b)", "relative_intensity": 0, "raman_active": false, "kinetic_energy": "Ca 51%, O 21%"}, {"frequency_cm-1": 201, "symmetry": "Bu (⊥ b)", "relative_intensity": 13, "raman_active": false, "kinetic_energy": "Co 52%, Ca 27%"}, {"frequency_cm-1": 203, "symmetry": "Ag", "relative_intensity": null, "raman_active": true, "kinetic_energy": "O 46%, Ca 33%, Nb 21%"}, {"frequency_cm-1": 203, "symmetry": "Au (∥ b)", "relative_intensity": 19, "raman_active": false, "kinetic_energy": "O 51%, Ca 31%"}, {"frequency_cm-1": 206, "symmetry": "Bg", "relative_intensity": null, "raman_active": true, "kinetic_energy": "O 56%, Ca 29%"}, {"frequency_cm-1": 206, "symmetry": "Bu (⊥ b)", "relative_intensity": 23, "raman_active": false, "kinetic_energy": "Ca 39%, O 35%, Co 19%"}, {"frequency_cm-1": 208, "symmetry": "Au (∥ b)", "relative_intensity": 66, "raman_active": false, "kinetic_energy": "O 55%, Co 23%, Ca 17%"}, {"frequency_cm-1": 211, "symmetry": "Bg", "relative_intensity": null, "raman_active": true, "kinetic_energy": "O 70%, Ca 21%"}, {"frequency_cm-1": 212, "symmetry": "Ag", "relative_intensity": null, "raman_active": true, "kinetic_energy": "O 41%, Ca 39%, Nb 20%"}, {"frequency_cm-1": 213, "symmetry": "Bu (⊥ b)", "relative_intensity": 25, "raman_active": false, "kinetic_energy": "O 36%, Nb 33%, Co 16%"}, {"frequency_cm-1": 214, "symmetry": "Bg", "relative_intensity": null, "raman_active": true, "kinetic_energy": "O 57%, Ca 29%"}, {"frequency_cm-1": 216, "symmetry": "Ag", "relative_intensity": null, "raman_active": true, "kinetic_energy": "O 41%, Nb 32%, Ca 27%"}, {"frequency_cm-1": 217, "symmetry": "Au (∥ b)", "relative_intensity": 0, "raman_active": false, "kinetic_energy": "Ca 46%, O 32%"}, {"frequency_cm-1": 217, "symmetry": "Bu (⊥ b)", "relative_intensity": 2, "raman_active": false, "kinetic_energy": "Co 39%, Ca 30%, O 18%"}, {"frequency_cm-1": 218, "symmetry": "Au (∥ b)", "relative_intensity": 27, "raman_active": false, "kinetic_energy": "O 48%, Co 21%, Ca 18%"}, {"frequency_cm-1": 219, "symmetry": "Bu (⊥ b)", "relative_intensity": 3, "raman_active": false, "kinetic_energy": "Ca 45%, Co 30%"}, {"frequency_cm-1": 224, "symmetry": "Ag", "relative_intensity": null, "raman_active": true, "kinetic_energy": "Ca 55%, O 43%"}, {"frequency_cm-1": 226, "symmetry": "Bg", "relative_intensity": null, "raman_active": true, "kinetic_energy": "O 58%, Ca 23%, Nb 19%"}, {"frequency_cm-1": 227, "symmetry": "Bg", "relative_intensity": null, "raman_active": true, "kinetic_energy": "Ca 41%, O 36%, Nb 23%"}, {"frequency_cm-1": 228, "symmetry": "Bu (⊥ b)", "relative_intensity": 23, "raman_active": false, "kinetic_energy": "O 65%, Nb 17%"}, {"frequency_cm-1": 228, "symmetry": "Au (∥ b)", "relative_intensity": 7, "raman_active": false, "kinetic_energy": "O 52%, Co 37%"}, {"frequency_cm-1": 234, "symmetry": "Ag", "relative_intensity": null, "raman_active": true, "kinetic_energy": "O 43%, Nb 32%, Ca 25%"}, {"frequency_cm-1": 236, "symmetry": "Au (∥ b)", "relative_intensity": 5, "raman_active": false, "kinetic_energy": "O 37%, Ca 31%, Co 19%"}, {"frequency_cm-1": 238, "symmetry": "Bu (⊥ b)", "relative_intensity": 0, "raman_active": false, "kinetic_energy": "O 43%, Co 29%, Ca 23%"}, {"frequency_cm-1": 241, "symmetry": "Bg", "relative_intensity": null, "raman_active": true, "kinetic_energy": "Ca 75%, O 24%"}, {"frequency_cm-1": 242, "symmetry": "Au (∥ b)", "relative_intensity": 9, "raman_active": false, "kinetic_energy": "Ca 45%, O 27%, Co 21%"}, {"frequency_cm-1": 249, "symmetry": "Ag", "relative_intensity": null, "raman_active": true, "kinetic_energy": "Ca 45%, O 40%"}, {"frequency_cm-1": 250, "symmetry": "Bu (⊥ b)", "relative_intensity": 15, "raman_active": false, "kinetic_energy": "O 34%, Ca 31%, Co 23%"}, {"frequency_cm-1": 255, "symmetry": "Au (∥ b)", "relative_intensity": 0, "raman_active": false, "kinetic_energy": "O 42%, Co 31%, Ca 19%"}, {"frequency_cm-1": 256, "symmetry": "Bu (⊥ b)", "relative_intensity": 66, "raman_active": false, "kinetic_energy": "O 45%, Ca 28%, Co 23%"}, {"frequency_cm-1": 258, "symmetry": "Ag", "relative_intensity": null, "raman_active": true, "kinetic_energy": "Ca 70%, O 24%"}, {"frequency_cm-1": 258, "symmetry": "Au (∥ b)", "relative_intensity": 0, "raman_active": false, "kinetic_energy": "O 32%, Ca 31%, Nb 21%"}, {"frequency_cm-1": 261, "symmetry": "Bu (⊥ b)", "relative_intensity": 1, "raman_active": false, "kinetic_energy": "Co 42%, O 37%"}, {"frequency_cm-1": 262, "symmetry": "Bg", "relative_intensity": null, "raman_active": true, "kinetic_energy": "Ca 41%, O 39%, Nb 20%"}, {"frequency_cm-1": 264, "symmetry": "Bu (⊥ b)", "relative_intensity": 3, "raman_active": false, "kinetic_energy": "O 51%, Ca 25%, Co 20%"}, {"frequency_cm-1": 269, "symmetry": "Ag", "relative_intensity": null, "raman_active": true, "kinetic_energy": "O 59%, Ca 22%, Nb 18%"}, {"frequency_cm-1": 271, "symmetry": "Au (∥ b)", "relative_intensity": 0, "raman_active": false, "kinetic_energy": "O 60%, Ca 23%"}, {"frequency_cm-1": 275, "symmetry": "Bg", "relative_intensity": null, "raman_active": true, "kinetic_energy": "O 62%, Ca 28%"}, {"frequency_cm-1": 278, "symmetry": "Ag", "relative_intensity": null, "raman_active": true, "kinetic_energy": "Ca 39%, O 37%, Nb 24%"}, {"frequency_cm-1": 280, "symmetry": "Au (∥ b)", "relative_intensity": 0, "raman_active": false, "kinetic_energy": "O 36%, Ca 26%, Co 26%"}, {"frequency_cm-1": 281, "symmetry": "Bu (⊥ b)", "relative_intensity": 10, "raman_active": false, "kinetic_energy": "O 57%, Ca 27%"}, {"frequency_cm-1": 287, "symmetry": "Au (∥ b)", "relative_intensity": 6, "raman_active": false, "kinetic_energy": "O 38%, Nb 29%, Ca 21%"}, {"frequency_cm-1": 287, "symmetry": "Bu (⊥ b)", "relative_intensity": 15, "raman_active": false, "kinetic_energy": "O 62%, Nb 19%, Ca 17%"}, {"frequency_cm-1": 289, "symmetry": "Bg", "relative_intensity": null, "raman_active": true, "kinetic_energy": "O 53%, Ca 25%, Nb 21%"}, {"frequency_cm-1": 293, "symmetry": "Ag", "relative_intensity": null, "raman_active": true, "kinetic_energy": "O 72%, Ca 19%"}, {"frequency_cm-1": 294, "symmetry": "Bg", "relative_intensity": null, "raman_active": true, "kinetic_energy": "O 56%, Ca 24%, Nb 19%"}, {"frequency_cm-1": 297, "symmetry": "Au (∥ b)", "relative_intensity": 2, "raman_active": false, "kinetic_energy": "O 67%, Ca 15%"}, {"frequency_cm-1": 297, "symmetry": "Bu (⊥ b)", "relative_intensity": 24, "raman_active": false, "kinetic_energy": "O 52%, Nb 23%, Ca 19%"}, {"frequency_cm-1": 299, "symmetry": "Au (∥ b)", "relative_intensity": 0, "raman_active": false, "kinetic_energy": "O 61%, Ca 27%"}, {"frequency_cm-1": 300, "symmetry": "Ag", "relative_intensity": null, "raman_active": true, "kinetic_energy": "O 69%, Ca 20%"}, {"frequency_cm-1": 307, "symmetry": "Ag", "relative_intensity": null, "raman_active": true, "kinetic_energy": "O 64%, Nb 25%"}, {"frequency_cm-1": 308, "symmetry": "Bu (⊥ b)", "relative_intensity": 1, "raman_active": false, "kinetic_energy": "O 71%, Ca 15%"}, {"frequency_cm-1": 309, "symmetry": "Ag", "relative_intensity": null, "raman_active": true, "kinetic_energy": "O 57%, Nb 29%"}, {"frequency_cm-1": 310, "symmetry": "Bg", "relative_intensity": null, "raman_active": true, "kinetic_energy": "O 86%"}, {"frequency_cm-1": 313, "symmetry": "Au (∥ b)", "relative_intensity": 0, "raman_active": false, "kinetic_energy": "O 63%, Co 18%"}, {"frequency_cm-1": 318, "symmetry": "Bg", "relative_intensity": null, "raman_active": true, "kinetic_energy": "O 61%, Nb 25%"}, {"frequency_cm-1": 320, "symmetry": "Bu (⊥ b)", "relative_intensity": 10, "raman_active": false, "kinetic_energy": "O 53%, Nb 22%, Ca 21%"}, {"frequency_cm-1": 320, "symmetry": "Au (∥ b)", "relative_intensity": 12, "raman_active": false, "kinetic_energy": "O 54%, Nb 25%"}, {"frequency_cm-1": 322, "symmetry": "Ag", "relative_intensity": null, "raman_active": true, "kinetic_energy": "O 86%"}, {"frequency_cm-1": 323, "symmetry": "Au (∥ b)", "relative_intensity": 9, "raman_active": false, "kinetic_energy": "O 66%, Nb 16%"}, {"frequency_cm-1": 327, "symmetry": "Bu (⊥ b)", "relative_intensity": 30, "raman_active": false, "kinetic_energy": "O 74%, Nb 18%"}, {"frequency_cm-1": 327, "symmetry": "Ag", "relative_intensity": null, "raman_active": true, "kinetic_energy": "O 61%, Nb 27%"}, {"frequency_cm-1": 337, "symmetry": "Ag", "relative_intensity": null, "raman_active": true, "kinetic_energy": "O 80%"}, {"frequency_cm-1": 338, "symmetry": "Bu (⊥ b)", "relative_intensity": 14, "raman_active": false, "kinetic_energy": "O 63%, Nb 17%, Ca 16%"}, {"frequency_cm-1": 341, "symmetry": "Bu (⊥ b)", "relative_intensity": 40, "raman_active": false, "kinetic_energy": "O 54%, Nb 28%, Ca 16%"}, {"frequency_cm-1": 344, "symmetry": "Au (∥ b)", "relative_intensity": 0, "raman_active": false, "kinetic_energy": "O 74%"}, {"frequency_cm-1": 344, "symmetry": "Bg", "relative_intensity": null, "raman_active": true, "kinetic_energy": "O 72%, Ca 15%"}, {"frequency_cm-1": 346, "symmetry": "Au (∥ b)", "relative_intensity": 44, "raman_active": false, "kinetic_energy": "O 76%"}, {"frequency_cm-1": 354, "symmetry": "Bg", "relative_intensity": null, "raman_active": true, "kinetic_energy": "O 92%"}, {"frequency_cm-1": 360, "symmetry": "Bg", "relative_intensity": null, "raman_active": true, "kinetic_energy": "O 66%, Nb 24%"}, {"frequency_cm-1": 361, "symmetry": "Ag", "relative_intensity": null, "raman_active": true, "kinetic_energy": "O 93%"}, {"frequency_cm-1": 368, "symmetry": "Au (∥ b)", "relative_intensity": 5, "raman_active": false, "kinetic_energy": "O 74%, Nb 20%"}, {"frequency_cm-1": 373, "symmetry": "Bg", "relative_intensity": null, "raman_active": true, "kinetic_energy": "O 72%, Nb 19%"}, {"frequency_cm-1": 374, "symmetry": "Ag", "relative_intensity": null, "raman_active": true, "kinetic_energy": "O 88%"}, {"frequency_cm-1": 377, "symmetry": "Bu (⊥ b)", "relative_intensity": 3, "raman_active": false, "kinetic_energy": "O 83%"}, {"frequency_cm-1": 378, "symmetry": "Au (∥ b)", "relative_intensity": 0, "raman_active": false, "kinetic_energy": "O 90%"}, {"frequency_cm-1": 385, "symmetry": "Ag", "relative_intensity": null, "raman_active": true, "kinetic_energy": "O 93%"}, {"frequency_cm-1": 397, "symmetry": "Au (∥ b)", "relative_intensity": 1, "raman_active": false, "kinetic_energy": "O 95%"}, {"frequency_cm-1": 400, "symmetry": "Bg", "relative_intensity": null, "raman_active": true, "kinetic_energy": "O 90%"}, {"frequency_cm-1": 402, "symmetry": "Ag", "relative_intensity": null, "raman_active": true, "kinetic_energy": "O 92%"}, {"frequency_cm-1": 404, "symmetry": "Bu (⊥ b)", "relative_intensity": 3, "raman_active": false, "kinetic_energy": "O 89%"}, {"frequency_cm-1": 409, "symmetry": "Bg", "relative_intensity": null, "raman_active": true, "kinetic_energy": "O 87%"}, {"frequency_cm-1": 417, "symmetry": "Bu (⊥ b)", "relative_intensity": 2, "raman_active": false, "kinetic_energy": "O 86%"}, {"frequency_cm-1": 420, "symmetry": "Bu (⊥ b)", "relative_intensity": 4, "raman_active": false, "kinetic_energy": "O 82%"}, {"frequency_cm-1": 424, "symmetry": "Au (∥ b)", "relative_intensity": 2, "raman_active": false, "kinetic_energy": "O 73%, Nb 17%"}, {"frequency_cm-1": 433, "symmetry": "Bg", "relative_intensity": null, "raman_active": true, "kinetic_energy": "O 92%"}, {"frequency_cm-1": 438, "symmetry": "Bu (⊥ b)", "relative_intensity": 0, "raman_active": false, "kinetic_energy": "O 97%"}, {"frequency_cm-1": 439, "symmetry": "Au (∥ b)", "relative_intensity": 0, "raman_active": false, "kinetic_energy": "O 96%"}, {"frequency_cm-1": 443, "symmetry": "Bg", "relative_intensity": null, "raman_active": true, "kinetic_energy": "O 94%"}, {"frequency_cm-1": 444, "symmetry": "Ag", "relative_intensity": null, "raman_active": true, "kinetic_energy": "O 95%"}, {"frequency_cm-1": 454, "symmetry": "Bg", "relative_intensity": null, "raman_active": true, "kinetic_energy": "O 91%"}, {"frequency_cm-1": 454, "symmetry": "Ag", "relative_intensity": null, "raman_active": true, "kinetic_energy": "O 86%"}, {"frequency_cm-1": 457, "symmetry": "Bu (⊥ b)", "relative_intensity": 3, "raman_active": false, "kinetic_energy": "O 85%"}, {"frequency_cm-1": 459, "symmetry": "Ag", "relative_intensity": null, "raman_active": true, "kinetic_energy": "O 86%"}, {"frequency_cm-1": 462, "symmetry": "Bg", "relative_intensity": null, "raman_active": true, "kinetic_energy": "O 92%"}, {"frequency_cm-1": 463, "symmetry": "Au (∥ b)", "relative_intensity": 0, "raman_active": false, "kinetic_energy": "O 92%"}, {"frequency_cm-1": 465, "symmetry": "Bu (⊥ b)", "relative_intensity": 0, "raman_active": false, "kinetic_energy": "O 93%"}, {"frequency_cm-1": 471, "symmetry": "Bu (⊥ b)", "relative_intensity": 0, "raman_active": false, "kinetic_energy": "O 98%"}, {"frequency_cm-1": 472, "symmetry": "Bg", "relative_intensity": null, "raman_active": true, "kinetic_energy": "O 98%"}, {"frequency_cm-1": 473, "symmetry": "Au (∥ b)", "relative_intensity": 1, "raman_active": false, "kinetic_energy": "O 86%"}, {"frequency_cm-1": 495, "symmetry": "Ag", "relative_intensity": null, "raman_active": true, "kinetic_energy": "O 98%", "motion": "stretches Nb–O"}, {"frequency_cm-1": 507, "symmetry": "Bg", "relative_intensity": null, "raman_active": true, "kinetic_energy": "O 99%", "motion": "stretches Nb–O"}, {"frequency_cm-1": 511, "symmetry": "Ag", "relative_intensity": null, "raman_active": true, "kinetic_energy": "O 99%", "motion": "stretches Nb–O"}, {"frequency_cm-1": 511, "symmetry": "Au (∥ b)", "relative_intensity": 0, "raman_active": false, "kinetic_energy": "O 98%", "motion": "stretches Nb–O"}, {"frequency_cm-1": 511, "symmetry": "Bg", "relative_intensity": null, "raman_active": true, "kinetic_energy": "O 95%", "motion": "stretches Nb–O"}, {"frequency_cm-1": 513, "symmetry": "Bu (⊥ b)", "relative_intensity": 37, "raman_active": false, "kinetic_energy": "O 100%", "motion": "stretches Nb–O"}, {"frequency_cm-1": 516, "symmetry": "Ag", "relative_intensity": null, "raman_active": true, "kinetic_energy": "O 100%", "motion": "stretches Nb–O"}, {"frequency_cm-1": 522, "symmetry": "Au (∥ b)", "relative_intensity": 9, "raman_active": false, "kinetic_energy": "O 97%", "motion": "stretches Nb–O"}, {"frequency_cm-1": 527, "symmetry": "Au (∥ b)", "relative_intensity": 12, "raman_active": false, "kinetic_energy": "O 96%", "motion": "stretches Nb–O"}, {"frequency_cm-1": 536, "symmetry": "Bu (⊥ b)", "relative_intensity": 6, "raman_active": false, "kinetic_energy": "O 90%", "motion": "stretches Nb–O"}, {"frequency_cm-1": 561, "symmetry": "Bu (⊥ b)", "relative_intensity": 100, "raman_active": false, "kinetic_energy": "O 93%", "motion": "stretches Nb–O"}, {"frequency_cm-1": 562, "symmetry": "Ag", "relative_intensity": null, "raman_active": true, "kinetic_energy": "O 91%", "motion": "stretches Nb–O"}, {"frequency_cm-1": 567, "symmetry": "Bg", "relative_intensity": null, "raman_active": true, "kinetic_energy": "O 90%", "motion": "stretches Nb–O"}, {"frequency_cm-1": 570, "symmetry": "Bg", "relative_intensity": null, "raman_active": true, "kinetic_energy": "O 92%", "motion": "stretches Nb–O"}, {"frequency_cm-1": 576, "symmetry": "Bg", "relative_intensity": null, "raman_active": true, "kinetic_energy": "O 93%", "motion": "stretches Nb–O"}, {"frequency_cm-1": 577, "symmetry": "Ag", "relative_intensity": null, "raman_active": true, "kinetic_energy": "O 94%", "motion": "stretches Nb–O"}, {"frequency_cm-1": 581, "symmetry": "Ag", "relative_intensity": null, "raman_active": true, "kinetic_energy": "O 92%", "motion": "stretches Nb–O"}, {"frequency_cm-1": 601, "symmetry": "Au (∥ b)", "relative_intensity": 25, "raman_active": false, "kinetic_energy": "O 93%", "motion": "stretches Nb–O"}, {"frequency_cm-1": 607, "symmetry": "Bu (⊥ b)", "relative_intensity": 20, "raman_active": false, "kinetic_energy": "O 93%", "motion": "stretches Nb–O"}, {"frequency_cm-1": 612, "symmetry": "Bu (⊥ b)", "relative_intensity": 2, "raman_active": false, "kinetic_energy": "O 92%", "motion": "stretches Nb–O"}, {"frequency_cm-1": 615, "symmetry": "Au (∥ b)", "relative_intensity": 16, "raman_active": false, "kinetic_energy": "O 92%", "motion": "stretches Nb–O"}, {"frequency_cm-1": 617, "symmetry": "Bu (⊥ b)", "relative_intensity": 47, "raman_active": false, "kinetic_energy": "O 91%", "motion": "stretches Nb–O"}, {"frequency_cm-1": 617, "symmetry": "Au (∥ b)", "relative_intensity": 25, "raman_active": false, "kinetic_energy": "O 93%", "motion": "stretches Nb–O"}, {"frequency_cm-1": 637, "symmetry": "Au (∥ b)", "relative_intensity": 0, "raman_active": false, "kinetic_energy": "O 90%", "motion": "stretches Nb–O"}, {"frequency_cm-1": 646, "symmetry": "Bu (⊥ b)", "relative_intensity": 0, "raman_active": false, "kinetic_energy": "O 86%", "motion": "stretches Nb–O"}, {"frequency_cm-1": 736, "symmetry": "Ag", "relative_intensity": null, "raman_active": true, "kinetic_energy": "O 93%", "motion": "stretches Nb–O"}, {"frequency_cm-1": 745, "symmetry": "Bg", "relative_intensity": null, "raman_active": true, "kinetic_energy": "O 84%", "motion": "stretches Nb–O"}, {"frequency_cm-1": 754, "symmetry": "Bg", "relative_intensity": null, "raman_active": true, "kinetic_energy": "O 88%", "motion": "stretches Nb–O"}, {"frequency_cm-1": 779, "symmetry": "Au (∥ b)", "relative_intensity": 0, "raman_active": false, "kinetic_energy": "O 95%", "motion": "stretches Nb–O"}, {"frequency_cm-1": 779, "symmetry": "Ag", "relative_intensity": null, "raman_active": true, "kinetic_energy": "O 94%", "motion": "stretches Nb–O"}, {"frequency_cm-1": 780, "symmetry": "Au (∥ b)", "relative_intensity": 0, "raman_active": false, "kinetic_energy": "O 93%", "motion": "stretches Nb–O"}, {"frequency_cm-1": 781, "symmetry": "Bg", "relative_intensity": null, "raman_active": true, "kinetic_energy": "O 98%", "motion": "stretches Nb–O"}, {"frequency_cm-1": 783, "symmetry": "Ag", "relative_intensity": null, "raman_active": true, "kinetic_energy": "O 94%", "motion": "stretches Nb–O"}, {"frequency_cm-1": 786, "symmetry": "Bu (⊥ b)", "relative_intensity": 0, "raman_active": false, "kinetic_energy": "O 98%", "motion": "stretches Nb–O"}, {"frequency_cm-1": 795, "symmetry": "Bu (⊥ b)", "relative_intensity": 0, "raman_active": false, "kinetic_energy": "O 100%", "motion": "stretches Nb–O"}, {"frequency_cm-1": 800, "symmetry": "Bg", "relative_intensity": null, "raman_active": true, "kinetic_energy": "O 99%", "motion": "stretches Nb–O"}]}, "structure": {"cell": {"a": 9.61, "b": 5.442, "c": 16.605, "beta": 124.26}, "sites": [["Ca", "4e", 0.0484, 0.0154, 0.3998], ["Ca", "4e", 0.2858, 0.5068, 0.772], ["Ca", "4e", 0.3774, 0.0187, 0.0676], ["Co", "2a", 0, 0, 0], ["Co", "2d", 0.5, 0, 0.5], ["Nb", "4e", 0.1754, 0.5039, 0.3393], ["Nb", "4e", 0.3277, 0.5109, 0.1603], ["O", "4e", 0.045, 0.7049, 0.7492], ["O", "4e", 0.1077, 0.5966, 0.4241], ["O", "4e", 0.16, 0.1891, 0.5537], ["O", "4e", 0.188, 0.7019, 0.6196], ["O", "4e", 0.2291, 0.0898, 0.7387], ["O", "4e", 0.2788, 0.2053, 0.4116], ["O", "4e", 0.3782, 0.6922, 0.4093], ["O", "4e", 0.4356, 0.6006, 0.0963], ["O", "4e", 0.4853, 0.2088, 0.2193]], "relaxed_in": "r²SCAN+U (U = 2.3 eV on Co)", "starting_structure": "a calculated one from the Materials Project"}, "ground_state": {"method": "r²SCAN+U", "program": "dft", "energy_above_hull_meV_per_atom": 0, "magnetic_order": "antiferromagnetic"}, "notes_on_the_results": {"notes": ["The Born charges, as means over directions and each element's atoms, are 2.45 for Ca, 2.60 for Co, 6.76 for Nb and −2.61 for O. A line's dipole needn't follow from the mean Born charges, since their principal values run from 1.92 to 2.79 for Ca and from −5.08 to −1.59 for O."]}, "run_times": {"this_property": ["r²SCAN+U finite-difference Γ-point phonons with their ground state (60 atoms, 24 k-points, spin-polarised): 2.5 h on 16 vCPUs (AMD EPYC).", "r²SCAN+U single point with Berry-phase polarisation, 91 runs (60 atoms, 54 k-points, spin-polarised): 78 s to 5.2 min each on 16 vCPUs, summing to 4.6 h.", "HSE06 single point (60 atoms, 8 k-points, spin-polarised): 80 min on 16 vCPUs (AMD EPYC).", "HSE06 DFPT permittivity and Born charges with their ground state (60 atoms, 8 k-points, further k-points of its own for the field's response, spin-polarised): 46 min on 32 vCPUs (Intel Xeon).", "Together these used 159 vCPU-hours."]}}